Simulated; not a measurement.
{"formula": "Zr2Ni9Sb", "space_group": "P4/mmm", "property": "Mössbauer parameters", "of": {"nucleus": "121Sb"}, "method": {"name": "r²SCAN", "program": "dft", "known_error": "In our tests its isomer shifts missed 16 measured ones by 0.5 mm/s on average, and its quadrupole couplings missed 83 measured ones of various elements, three of them Sb's, by 10% in the median."}, "notes": ["The parameters are for atoms at rest. Velocities are for the γ ray of 37.13 keV. The coupling is eQVzz, for the ground level's tabulated quadrupole moment Q of −543 mb (Stone, IAEA, INDC(NDS)-0833, 2021).", "The isomer shift is against InSb, from the density at the nucleus by a straight line that is fitted to the measured shifts of 16 sites. In our tests that line put InSb itself at +0.47 mm/s, and not at zero. How well it ranks similar crystals hasn't been tested.", "Spin–orbit coupling is left out, which can move the gradients at and beside Sb. In our tests it moved some heavy elements' by next to nothing, and Bi's in Bi₂Se₃ by over half."], "values": {"sites": {"Sb": {"isomer_shift_mm_per_s": 3.14, "quadrupole_coupling_mm_per_s": -1.59, "Vzz_1e21_V_per_m2": 3.62, "asymmetry": 0, "Vzz_axis": "along c"}}}, "structure": {"cell": {"a": 3.714, "c": 11.082}, "sites": [["Zr", "2g", 0, 0, 0.3328], ["Ni", "1c", 0.5, 0.5, 0], ["Ni", "2e", 0, 0.5, 0.5], ["Ni", "2h", 0.5, 0.5, 0.3319], ["Ni", "4i", 0, 0.5, 0.1655], ["Sb", "1a", 0, 0, 0]], "relaxed_in": "r²SCAN", "starting_structure": "a guess, made by putting other elements into a known structure and scaling its cell"}, "ground_state": {"method": "r²SCAN", "program": "dft", "energy_above_hull_meV_per_atom": 52, "magnetic_order": "none"}, "notes_on_the_results": {"notes": ["By Löwdin's projections, Sb's valence shell holds 1.61 s and 3.71 p electrons, of which the p orbital along the axis of Vzz holds 1.22 electrons, and the two across it 1.24 each on average. These counts move charge from anions to cations, so they compare only between sites with like neighbours, and to about 0.03 electron. In our tests an imbalance of under 0.2 electron followed the gradient poorly. In a few test crystals an s electron was worth about −19 mm/s of shift, and a p electron +1."]}, "run_times": {"this_property": ["r²SCAN single point with electric field gradients (12 atoms, 1,152 k-points): 35 s on 16 vCPUs (Intel Xeon).", "r²SCAN single point with electric field gradients (12 atoms, 588 k-points): 67 s on 4 vCPUs (Intel Xeon).", "r²SCAN single point (12 atoms, 588 k-points): 85 s on 4 vCPUs (Intel Xeon).", "Together these used 19 vCPU-minutes."]}}